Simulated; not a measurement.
{"series": "The ions of TiHₙCl, in the gas", "what_changes": "the number of H ligands, n", "about": "These values are gathered from the members' own records, and the series may have further members that aren't given here. A pair of members is compared in the methods that have both. The methods disagree on it if two put it in opposite orders, each by more than any stated margin, and it's otherwise too close to tell if one is within that margin. Signs are counted likewise. A percentage is null where the mean size is within the margin. Agreement between methods doesn't show that they're right.", "quantities": [{"quantity": "the vertical ionisation energy, in eV", "methods_and_checks": ["Single points in PySCF, in a triple-zeta basis with diffuse functions (quadruple zeta for CCSD(T)), on ωB97X-D3(BJ) structures, with a shared spin–orbit shift and, unless the value is vertical, zero-point energy. A member may never have been made. The check that follows covers only the members that are marked as within it. On 24 measured vertical ionisation energies of transition metals' compounds (d⁰ and d¹⁰ halides and oxides, metallocenes and two carbonyls), ωB97M-V is off by a mean of 0.22 eV (2.3%), which passes the limit of 5% that was set beforehand, as do its trends."], "members": [{"member": "TiCl", "note": "It's within the check.", "ωB97M-V": 6.96, "PBE0-D3(BJ)": 7.12, "r²SCAN-D4": 7.24, "B2GP-PLYP-D3(BJ)": 7.0, "CCSD(T)": 7.05}, {"member": "TiHCl", "ωB97M-V": 8.1, "PBE0-D3(BJ)": 8.08, "r²SCAN-D4": 8.02, "B2GP-PLYP-D3(BJ)": 8.11, "CCSD(T)": 8.09}, {"member": "TiH2Cl", "ωB97M-V": 9.11, "PBE0-D3(BJ)": 8.99, "r²SCAN-D4": 8.78, "B2GP-PLYP-D3(BJ)": 8.99, "CCSD(T)": 8.95}, {"member": "TiH3Cl", "ωB97M-V": 11.52, "PBE0-D3(BJ)": 11.25, "r²SCAN-D4": 11.12, "B2GP-PLYP-D3(BJ)": 11.43, "CCSD(T)": 11.38}], "agreement": {"margin": 0.05, "all methods": {"on_each_member's_sign": {"agree": 4, "disagree": 0}, "on_each_pair's_order": {"agree": 6, "disagree": 0}}, "PBE0-D3(BJ) against ωB97M-V": {"on_each_member's_sign": {"agree": 4, "disagree": 0}, "on_each_pair's_order": {"agree": 6, "disagree": 0}, "mean_difference": -0.0625, "mean_absolute_difference_as_percent_of_the_mean_size": 1.6, "mean_absolute_difference_in_changes_between_members_as_percent_of_their_mean_size": 9.5}, "r²SCAN-D4 against ωB97M-V": {"on_each_member's_sign": {"agree": 4, "disagree": 0}, "on_each_pair's_order": {"agree": 6, "disagree": 0}, "mean_difference": -0.133, "mean_absolute_difference_as_percent_of_the_mean_size": 3.1, "mean_absolute_difference_in_changes_between_members_as_percent_of_their_mean_size": 15.6}, "B2GP-PLYP-D3(BJ) against ωB97M-V": {"on_each_member's_sign": {"agree": 4, "disagree": 0}, "on_each_pair's_order": {"agree": 6, "disagree": 0}, "mean_difference": -0.04, "mean_absolute_difference_as_percent_of_the_mean_size": 0.7, "mean_absolute_difference_in_changes_between_members_as_percent_of_their_mean_size": 3.9}, "CCSD(T) against ωB97M-V": {"on_each_member's_sign": {"agree": 4, "disagree": 0}, "on_each_pair's_order": {"agree": 6, "disagree": 0}, "mean_difference": -0.055, "mean_absolute_difference_as_percent_of_the_mean_size": 1.1, "mean_absolute_difference_in_changes_between_members_as_percent_of_their_mean_size": 6.0}}}, {"quantity": "the adiabatic ionisation energy, in eV", "methods_and_checks": ["Single points in PySCF, in a triple-zeta basis with diffuse functions (quadruple zeta for CCSD(T)), on ωB97X-D3(BJ) structures, with a shared spin–orbit shift and, unless the value is vertical, zero-point energy. A member may never have been made. Each ion has the lowest form that any start reached. Other isomers weren't searched for, and may lie lower. The check that follows covers only the members that are marked as within it. On 23 measured adiabatic ionisation energies of transition metals' compounds (small oxides, carbonyls, Cp compounds and three monofluorides), ωB97M-V is off by a mean of 0.22 eV (2.9%), which passes the limit of 5% that was set beforehand, as do its trends."], "members": [{"member": "TiCl", "ωB97M-V": 6.91, "PBE0-D3(BJ)": 7.06, "r²SCAN-D4": 7.18, "B2GP-PLYP-D3(BJ)": 6.96, "CCSD(T)": 7.0}, {"member": "TiHCl", "ωB97M-V": 7.81, "PBE0-D3(BJ)": 7.79, "r²SCAN-D4": 7.73, "B2GP-PLYP-D3(BJ)": 7.82, "CCSD(T)": 7.78}, {"member": "TiH2Cl", "note": "TiH2Cl⁺ has 1 new H–H contact at a bonding distance (0.77 Å). So this value isn't comparable with an intact ion's.", "ωB97M-V": 7.41, "PBE0-D3(BJ)": 7.38, "r²SCAN-D4": 7.51, "B2GP-PLYP-D3(BJ)": 7.37, "CCSD(T)": 7.6}, {"member": "TiH3Cl", "note": "TiH3Cl⁺ has 1 new H–H contact at a bonding distance (0.77 Å). So this value isn't comparable with an intact ion's.", "ωB97M-V": 7.72, "PBE0-D3(BJ)": 7.66, "r²SCAN-D4": 7.85, "B2GP-PLYP-D3(BJ)": 7.75, "CCSD(T)": 7.87}], "agreement": {"margin": 0.05, "all methods": {"on_each_member's_sign": {"agree": 4, "disagree": 0}, "on_each_pair's_order": {"agree": 5, "disagree": 1}}, "PBE0-D3(BJ) against ωB97M-V": {"on_each_member's_sign": {"agree": 4, "disagree": 0}, "on_each_pair's_order": {"agree": 6, "disagree": 0}, "mean_difference": 0.01, "mean_absolute_difference_as_percent_of_the_mean_size": 0.9, "mean_absolute_difference_in_changes_between_members_as_percent_of_their_mean_size": 21.3}, "r²SCAN-D4 against ωB97M-V": {"on_each_member's_sign": {"agree": 4, "disagree": 0}, "on_each_pair's_order": {"agree": 5, "disagree": 1}, "mean_difference": 0.105, "mean_absolute_difference_as_percent_of_the_mean_size": 1.9, "mean_absolute_difference_in_changes_between_members_as_percent_of_their_mean_size": 35.9}, "B2GP-PLYP-D3(BJ) against ωB97M-V": {"on_each_member's_sign": {"agree": 4, "disagree": 0}, "on_each_pair's_order": {"agree": 6, "disagree": 0}, "mean_difference": 0.0125, "mean_absolute_difference_as_percent_of_the_mean_size": 0.4, "mean_absolute_difference_in_changes_between_members_as_percent_of_their_mean_size": 9.6}, "CCSD(T) against ωB97M-V": {"on_each_member's_sign": {"agree": 4, "disagree": 0}, "on_each_pair's_order": {"agree": 5, "disagree": 1}, "mean_difference": 0.1, "mean_absolute_difference_as_percent_of_the_mean_size": 1.5, "mean_absolute_difference_in_changes_between_members_as_percent_of_their_mean_size": 23.9}}}, {"quantity": "the adiabatic electron affinity, in eV", "methods_and_checks": ["Single points in PySCF, in a triple-zeta basis with diffuse functions (quadruple zeta for CCSD(T)), on ωB97X-D3(BJ) structures, with a shared spin–orbit shift and, unless the value is vertical, zero-point energy. A member may never have been made. Each ion has the lowest form that any start reached. Other isomers weren't searched for, and may lie lower. The check that follows covers only the members that are marked as within it. On 36 measured adiabatic electron affinities of transition metals' compounds (mostly oxides and carbonyls, with only two halides), ωB97M-V is off by a mean of 0.20 eV (9.8%), which passes the limit of 12% that was set beforehand, as do its trends."], "members": [{"member": "TiCl", "ωB97M-V": 1.16, "PBE0-D3(BJ)": 0.98, "r²SCAN-D4": 0.88, "B2GP-PLYP-D3(BJ)": 1.13, "CCSD(T)": 1.29}, {"member": "TiHCl", "note": "The methods disagree on the spin of TiHCl⁻: the doublet is lower in ωB97M-V, by up to 0.10 eV. The relaxed TiHCl⁻ is taken as the quartet in every method.", "PBE0-D3(BJ)": 1.01, "r²SCAN-D4": 1.09, "B2GP-PLYP-D3(BJ)": 0.83}, {"member": "TiH2Cl", "ωB97M-V": 1.61, "PBE0-D3(BJ)": 1.56, "r²SCAN-D4": 1.49, "B2GP-PLYP-D3(BJ)": 1.47, "CCSD(T)": 1.46}, {"member": "TiH3Cl", "ωB97M-V": 2.11, "PBE0-D3(BJ)": 2.01, "r²SCAN-D4": 1.79, "B2GP-PLYP-D3(BJ)": 1.91, "CCSD(T)": 1.94}]}, {"quantity": "the peak of the total cross section for ionisation by electrons, in Å²", "methods_and_checks": ["The binary-encounter-Bethe (BEB) model, on PySCF's Hartree–Fock orbitals with its threshold moved to DFT's ionisation energy, or on G₀W₀'s levels from ωB97X-D3(BJ). Both have core potentials beyond Ne. On 1 measured peak cross section of a transition metal's compound, BEB on Hartree–Fock's levels is off by 0.30 Å² (2.0%), but that is too few to judge."], "members": [{"member": "TiCl", "BEB on Hartree–Fock's levels": 7.6, "BEB on G₀W₀'s levels": 8.77}, {"member": "TiHCl", "BEB on Hartree–Fock's levels": 7.63, "BEB on G₀W₀'s levels": 8.48}, {"member": "TiH2Cl", "BEB on Hartree–Fock's levels": 7.62, "BEB on G₀W₀'s levels": 8.25}, {"member": "TiH3Cl", "BEB on Hartree–Fock's levels": 7.99, "BEB on G₀W₀'s levels": 8.48}], "agreement": {"BEB on G₀W₀'s levels against BEB on Hartree–Fock's levels": {"on_each_member's_sign": {"agree": 4, "disagree": 0}, "on_each_pair's_order": {"agree": 2, "disagree": 3, "too_close_to_tell": 1}, "mean_difference": 0.785, "mean_absolute_difference_as_percent_of_the_mean_size": 10.2, "mean_absolute_difference_in_changes_between_members_as_percent_of_their_mean_size": 191.5}}}, {"quantity": "the mean static electronic polarisability, in Å³", "methods_and_checks": ["ωB97M-V without its VV10 term, in PySCF, with all electrons in x2c-TZVPPall and diffuse functions. The polarisability is the electronic part alone, from the dipole in small static fields. The check that follows covers only the members that are marked as within it. On 16 measured polarisabilities (of hydrides, halides, three metallocenes and OsO4), ωB97M-V is off by a mean of 0.31 Å³ (3.6%), which passes the limit of 6% that was set beforehand, as do its trends."], "members": [{"member": "TiCl", "ωB97M-V": 15.5}, {"member": "TiHCl", "ωB97M-V": 9.46}, {"member": "TiH2Cl", "ωB97M-V": 8.6}, {"member": "TiH3Cl", "ωB97M-V": 8.55}]}]}